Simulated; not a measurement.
{"film": "amorphous In–Zn oxide (In:Zn = 1:5)", "defect": "an oxygen vacancy", "method": "Plane-wave PAW DFT in VASP 6.6.1, with the potentials In_d, Ga_d_GW, Zn, O and H, at 450 eV, in a periodic amorphous cell of about 72 metal atoms, made self-consistent at the one k-point (¼, ¼, ¼). Each run begins with a rough one in PBEsol, which in a charged cell gives a BRMIX warning, as it starts from neutral atoms. Every run is a single point at a structure that r²SCAN relaxed in our DFT code, in a cell that a learned potential had quenched. A defect's structure is a minimum from a search about one site. It needn't be the lowest there, nor its charge the stable one. The cell has one defect for about 100 O, and a uniform background cancels any charge. Its O are matched to the perfect film's by the least movement, which also names any vacant site, and a distance from the defect is from the nearest of that site and its H. r²SCAN and LAK are meta-GGAs, and HSE06 is a screened hybrid. A shift is a core electron's binding energy, as XPS sees it, less its element's mean in the perfect cell. An initial-state shift has no hole, and is that of the depth of r²SCAN's 1s level, for the metals too. A shift with the hole comes from the cost in total energy of taking an electron from one atom's O 1s, In 3d, Ga 2p or Zn 2p shell and out of the cell, while the valence electrons relax, without spin, and the atoms and the other core electrons are held. That cost less the 1s level's depth is set against its mean over eight O, or two atoms of that metal, drawn at random from the perfect cell, and the difference is added to the initial-state shift. A defect's cell is aligned with the perfect one on the levels of the half of the atoms that lie furthest from the defect. The atoms described are any hydroxyl's O, the nearest metal to any H on metal and, where electrons are trapped, the nearby metal or pair of metals whose spheres gain most s electrons in r²SCAN. Beside an H, those must also match the metals that hold the electrons in our DFT code. If that leaves no O or no metal, the most changed one is added, which is that within 4 Å whose 1s level the defect moves most, up or down. In, Ga and Zn count as bonded to O within 2.65, 2.35 and 2.5 Å, and to H within 2.45, 2.2 and 2.25, and H to O within 1.3.", "film's_making": "The film is modelled by 6 cubic, periodic and stoichiometric cells of 150 atoms, with no surface and no hydrogen of their own. A learned potential cooled each from a melt, at 30 K/ps from 1,900 to 700 K, at no pressure. Most compositions were cooled more slowly, but those like this one then tend to crystallise. 2 more of this film's cells were dropped for beginning to crystallise. r²SCAN relaxed the cells to zero pressure, though a cube keeps a shear stress of about 1 GPa, and aged them: it put a vacancy (neutral, and +2) or a proton at each O, or a hydride beside each metal atom, relaxed, undid that and relaxed again, and kept any form that was over 0.04 eV lower with no O–O or metal–metal bond. A wider search can still find lower ones. A sputtered or ALD film isn't made so, and its structure may differ.", "known_errors": "An initial-state shift can have the wrong sign beside a defect: in our first 450 or so defects, r²SCAN's hole added 0.4 to 1.0 eV at a hydroxyl, and took 0.3 to 1.0 eV from a metal with trapped electrons, 0.2 ± 0.1 from a hydride's metal and 0.1 ± 0.2 from an O beside a vacancy. Beside a charged defect that was alone, with no free carriers, the shifts would be roughly 0.2 eV higher for each positive charge and lower for each negative one, which can be 100% of them, and that isn't added. The few drawn atoms leave the zero of the shifts with a hole unsure by about 0.04 eV, or 8% of a shift of 0.5 eV. In five defects' cells, a cutoff of 600 eV or four k-points moved r²SCAN's shifts by at most 0.01 eV, or 2% of their mean size. Between gases, such shifts were within about 5% of those of PySCF with all electrons, though each metal had only two or three gases. No larger cell was tried, and no second code has repeated a film.", "lab_check": "Against hydroxyls' measured O 1s shifts in eight crystalline hydroxides and oxyhydroxides, r²SCAN's were 14% (0.16 eV) off on average, mostly too small, which passes our bar of 25%. LAK's and HSE06's were 12% off. In amorphous InGaZnO₄, ZnGa₂O₄ and ZnAl₂O₄, seven separations of O 1s from a metal's line, less the same in that metal's own oxide, were 92% (0.23 eV) off in r²SCAN, which misses that bar, though the sources themselves scatter by 0.1 to 0.3 eV. The shifts of metal–metal bonds in GaSe and InSe had the right sign and were 33% too small, but are too few for a test. No shift at a vacancy or a hydride was checked.", "series": "XPS shifts: oxygen vacancies in amorphous In–Zn oxide (In:Zn = 1:5)", "cell": {"name": "cell 2, site 94", "atoms_with_no_defect": "In12 Zn60 O78", "side_Å": 12.24, "film's_density_g/cm³": 5.92}, "charge": "+2", "metals_about_the_vacant_site_in_the_perfect_film": "In2Zn2", "atoms_within_4_Å_of_the_defect_or_described_below,_by_their_numbers_in_this_cell,_xyz_in_Å": "the vacant site: 0.00 0.00 0.00; In 4: -1.52 0.92 -0.27; O 84: -0.90 0.41 1.87; Zn 19: 0.81 -0.51 -1.95; O 77: 1.44 -1.40 1.42; Zn 71: 1.02 0.33 2.30; O 76: 0.14 -2.17 -1.33; In 0: -0.11 -2.74 0.79; O 128: -2.02 -0.26 -2.01; O 145: 2.57 -0.09 -1.31; Zn 22: 3.00 -0.82 0.51; O 92: -1.06 2.51 -1.80; O 140: -2.20 -2.42 0.21; O 126: -1.87 2.72 0.81; O 112: 0.52 0.77 -3.33; Zn 52: -1.80 -2.23 -1.98; O 83: -3.56 0.55 0.00; Zn 39: -1.50 -1.09 3.10; O 134: 1.72 2.19 2.34; Zn 25: -1.64 2.26 2.72; Zn 58: -3.66 -1.26 0.79; O 137: -0.38 -2.68 2.94", "atoms": [{"line": "O 1s of atom 128", "is": "the most changed O within 4 Å", "neighbours_(and_how_many_O_each_metal_has)": "Zn at 1.97 Å (4 O), Zn at 1.98 Å (5 O), Zn at 2.07 Å (4 O), In at 2.16 Å (5 O)", "from_the_defect_Å": 2.86, "in_the_perfect_film": "Zn at 1.94 Å (4 O), Zn at 1.98 Å (4 O), Zn at 2.02 Å (5 O), In at 2.13 Å (5 O)", "moved_from_there_Å": 0.37, "initial-state_shift_in_r²SCAN_eV": -0.06, "of_which_the_change_from_the_perfect_film_eV": 0.39, "shift_with_the_hole_eV": {"r²SCAN": -0.21, "LAK": -0.24, "HSE06": -0.21}}, {"line": "Zn 2p of atom 19", "is": "the most changed metal within 4 Å", "neighbours": "O at 1.90, 1.90 and 1.92 Å; nearest metal Zn at 2.91 Å", "from_the_defect_Å": 2.17, "in_the_perfect_film": "O at 1.93, 1.96, 1.99 and 2.00 Å; nearest metal Zn at 2.95 Å", "moved_from_there_Å": 0.31, "initial-state_shift_in_r²SCAN_eV": 1.05, "of_which_the_change_from_the_perfect_film_eV": 1.03, "shift_with_the_hole_eV": {"r²SCAN": 0.76, "LAK": 0.77, "HSE06": 0.83}}], "other_atoms_within_4_Å": {"columns": "the atom (and its neighbours), its distance from the defect in Å, its initial-state shift in r²SCAN, and the change in that from the perfect film, in eV", "rows": ["In 4 (5 O) 1.80 0.32 0.88", "O 84 (InZn3, was Zn4) 2.11 0.11 0.34", "O 77 (InZn3) 2.46 -0.21 -0.10", "Zn 71 (4 O) 2.54 0.12 0.11", "O 76 (InZn3, was InZn4) 2.55 0.25 0.18", "In 0 (6 O) 2.85 -0.20 -0.26", "O 145 (Zn4) 2.89 0.35 0.25", "Zn 22 (4 O) 3.16 -0.41 0.02", "O 92 (InZn3) 3.26 -0.08 -0.09", "O 140 (InZn3) 3.28 -0.39 -0.14", "O 126 (InZn3) 3.40 -0.18 -0.16", "O 112 (Zn4) 3.46 0.15 -0.02", "Zn 52 (5 O) 3.48 -0.43 0.17", "O 83 (InZn3) 3.60 -0.59 0.02", "Zn 39 (4 O) 3.61 -0.12 0.14", "O 134 (InZn3) 3.64 0.39 -0.26", "Zn 25 (5 O) 3.90 -0.24 -0.03", "Zn 58 (4 O, was 5 O) 3.95 -0.23 0.11", "O 137 (InZn3) 4.00 -0.30 -0.14"]}, "initial-state_shifts_in_r²SCAN_of_the_cell's_77_O": {"mean_change_from_the_perfect_film_of_the_12_within_4_Å_eV": 0.02, "greatest_eV": {"here": 0.62, "at_the_same_sites_in_the_perfect_film": 0.79}, "number_over_+0.8_eV": {"here": 0, "at_the_same_sites_in_the_perfect_film": 0}}, "rough_addition_to_the_shifts_beside_the_defect_if_it_were_alone,_with_no_background_or_free_carriers,_as_a_point_charge_in_the_film's_calculated_static_permittivity_eV": 0.45, "mean_seconds_for_one_hole_on_16_vCPUs,_with_the_last_two_starting_from_r²SCAN's_orbitals": {"the start in PBEsol": 130, "r²SCAN": 210, "LAK": 335, "HSE06": 2105}, "run_times": ["r²SCAN ground state, with core levels and field gradients, in VASP, 2 runs (149 to 150 atoms): 357 to 463 s each on 16 vCPUs (AMD EPYC, Intel Xeon).", "single points with a core hole in r²SCAN, then LAK, then HSE06, in VASP, 2 runs (149 atoms): 2,366 to 3,199 s each on 16 vCPUs (AMD EPYC).", "LAK ground state, with core levels and field gradients, in VASP (149 atoms): 375 s on 16 vCPUs (Intel Xeon).", "HSE06 ground state, with core levels and field gradients, in VASP (149 atoms): 2,104 s on 16 vCPUs (AMD EPYC)."]}